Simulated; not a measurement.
{"formula": "Ca3LaP2N", "space_group": "Immm", "property": "Seebeck coefficient against doping and temperature", "of": {"carriers": "electrons"}, "method": {"name": "Boltzmann equation at a constant relaxation time, on r²SCAN's bands with spin–orbit coupling", "program": "The DFT code and BoltzTraP2 26.3.1", "known_error": "In our tests on 18 doped crystals with gaps under 1 eV in r²SCAN, it missed 76 measured coefficients by 24 μV/K in the median, and nine in ten by under 100."}, "notes": ["BoltzTraP2 interpolated the bands from 322 k-points that symmetry leaves distinct, and misses further points near the edges by about 1 meV.", "Each mass is that of one parabolic band with as many electrons and the same conductivity or Seebeck coefficient. Those are of the electrons alone, and count the undoped crystal's own among them.", "The values without an axis are for grains of all orientations side by side.", "While one sign of carrier conducts, the coefficient depends on how the relaxation time changes with energy, and not on its length. The second set of values has scattering in proportion to the density of states, which in doped crystals missed measurements by more, nearly always falling short, and sometimes had the wrong sign.", "Doping only moves the Fermi level in the static crystal's bands, which is crude at 10²¹ per cm³. Phonon drag and polarons are left out, and whether the crystal can be so doped or so heated isn't calculated."], "caution": "Some of these results are doubtful; see the notes after them.", "values": {"net_doping_per_cm3": [1e+18, 1e+19, 1e+20, 1e+21], "seebeck_coefficient_microvolt_per_K": {"300 K": [-392, -204, -67, -28], "600 K": [-489, -295, -128, -58], "900 K": [-443, -360, -185, -88]}, "seebeck_coefficient_with_scattering_by_density_of_states_microvolt_per_K": {"300 K": [-337, -155, -34, -1], "600 K": [-428, -234, -70, 10], "900 K": [-452, -284, -104, 10]}, "seebeck_coefficient_by_axis_microvolt_per_K": {"a": {"300 K": [-393, -204, -67, -24], "600 K": [-489, -294, -127, -49], "900 K": [-537, -357, -179, -75]}, "b": {"300 K": [-386, -197, -63, -44], "600 K": [-486, -293, -137, -90], "900 K": [-124, -374, -218, -130]}, "c": {"300 K": [-396, -208, -70, -18], "600 K": [-492, -298, -127, -35], "900 K": [-540, -355, -173, -56]}}, "conductivity_over_relaxation_time_1e18_per_ohm_m_s": {"300 K": [0.074, 0.72, 6.4, 40], "600 K": [0.067, 0.66, 6.0, 38], "900 K": [0.072, 0.6, 5.5, 35]}, "conductivity_over_relaxation_time_by_axis_1e18_per_ohm_m_s": {"a": {"300 K": [0.15, 1.4, 13, 72], "600 K": [0.13, 1.3, 12, 68], "900 K": [0.13, 1.2, 11, 63]}, "b": {"300 K": [0.039, 0.37, 3.0, 32], "600 K": [0.034, 0.33, 2.9, 31], "900 K": [0.05, 0.31, 2.9, 30]}, "c": {"300 K": [0.036, 0.35, 3.3, 16], "600 K": [0.034, 0.33, 3.1, 15], "900 K": [0.034, 0.3, 2.7, 14]}}, "undoped_seebeck_coefficient_microvolt_per_K": {"600 K": -89, "900 K": -32}, "undoped_seebeck_coefficient_with_scattering_by_density_of_states_microvolt_per_K": {"600 K": -635, "900 K": -403}, "undoped_seebeck_coefficient_by_axis_microvolt_per_K": {"a": {"600 K": -772, "900 K": -576}, "b": {"600 K": 655, "900 K": 503}, "c": {"600 K": -866, "900 K": -626}}, "undoped_conductivity_over_relaxation_time_1e18_per_ohm_m_s": {"600 K": 0.0012, "900 K": 0.038}, "undoped_conductivity_over_relaxation_time_by_axis_1e18_per_ohm_m_s": {"a": {"600 K": 0.0015, "900 K": 0.045}, "b": {"600 K": 0.0017, "900 K": 0.058}, "c": {"600 K": 0.00035, "900 K": 0.011}}, "undoped_carriers_of_each_sign_per_cm3": {"600 K": 1e+16, "900 K": 3.6e+17}, "fermi_level_above_the_conduction_band_bottom_eV": {"300 K": [-0.05, 0.02, 0.15, 0.47], "600 K": [-0.16, -0.04, 0.13, 0.45], "900 K": [-0.29, -0.12, 0.09, 0.43]}, "conductivity_mass_in_electron_masses": {"300 K": [0.38, 0.39, 0.44, 0.7], "600 K": [0.42, 0.42, 0.47, 0.74], "900 K": [0.47, 0.47, 0.52, 0.8]}, "seebeck_mass_in_electron_masses": {"300 K": [0.46, 0.46, 0.49, 0.94], "600 K": [0.48, 0.49, 0.53, 0.99], "900 K": [0.55, 0.55, 0.61, 1.0]}, "highest_power_factor_over_relaxation_time_1e10_W_per_m_K2_s": {"300 K": 4.3, "600 K": 13, "900 K": 28}, "doping_at_that_power_factor_per_cm3": {"300 K": 6e+20, "600 K": 7e+20, "900 K": 1e+21}, "seebeck_coefficient_at_that_power_factor_microvolt_per_K": {"300 K": -39, "600 K": -67, "900 K": -88}, "with_a_coefficient_of_at_least_100_microvolt_per_K": {"highest_power_factor_over_relaxation_time_1e10_W_per_m_K2_s": {"300 K": 3.4, "600 K": 10, "900 K": 27}, "doping_at_that_power_factor_per_cm3": {"300 K": 3e+19, "600 K": 2e+20, "900 K": 7e+20}, "seebeck_coefficient_at_that_power_factor_microvolt_per_K": {"300 K": -134, "600 K": -101, "900 K": -101}}, "gap_of_these_bands_eV": 0.9}, "structure": {"cell": {"a": 4.659, "b": 4.799, "c": 14.994}, "sites": [["Ca", "2a", 0, 0, 0], ["Ca", "4j", 0.5, 0, 0.1734], ["La", "2c", 0.5, 0.5, 0], ["P", "4j", 0.5, 0, 0.3631], ["N", "2b", 0, 0.5, 0.5]], "relaxed_in": "r²SCAN", "starting_structure": "a calculated one from the Alexandria database"}, "ground_state": {"method": "r²SCAN", "program": "dft", "energy_above_hull_meV_per_atom": 60, "magnetic_order": "none"}, "notes_on_the_results": {"notes": ["The undoped crystal's own electrons and holes change the coefficient by 10 μV/K or more up to 10¹⁸ per cm³ at 900 K, and the second set's often at heavier doping and lower temperature too. Those values hang on the gap, and on giving electrons and holes the same relaxation time. r²SCAN usually makes a gap too narrow. HSE06 gives these bands a gap of 1.41 eV.", "The bands have a gap of 0.90 eV, against a gap of 0.90 eV without spin–orbit coupling. r²SCAN puts empty f bands too low and filled ones too high, so these results would be unreliable if the narrow f bands of La lay near a band edge, which this calculation doesn't tell.", "Within 0.3 eV of their bottom, the conduction bands have minima at the zone-boundary point k = (0, 0, 1) (one valley). Here k is in the reciprocal axes of the conventional cell. Valleys with a barrier of under 15 meV between them count as one.", "The undoped values hang on the gap, and the coefficient above all on the assumption that electrons and holes have the same relaxation time. At 600 K they hold only for a perfect crystal, since a real one's defects can outnumber so few carriers. At 300 K the gap is too wide for the sums to give them.", "The highest power factor is sought among the dopings of 10¹⁷ to 10²¹ per cm³ that give the coefficient the carriers' own sign, and leave the Fermi level within 0.5 eV of the gap. At 900 K it is still rising at one of those limits. At 300, 600 and 900 K its coefficient is under 100 μV/K in size, so the carriers' own conduction of heat would leave a poor thermoelectric.", "The remaining notes are on the crystal's structure and ground state.", "At its size, the gap in r²SCAN is typically 20 to 40% too narrow, by our tests, and can be under half the real one."]}, "run_times": {"this_property": ["r²SCAN+SOC single point with band energies, 4 runs (7 atoms, 144 k-points): from 6 s (bands at 48 k-points) to 15 s (bands at 189 k-points) on 16 vCPUs, summing to 44 s.", "BoltzTraP2, band interpolation and Boltzmann transport (7 atoms, 9 bands, 322 irreducible k-points): 12 s on 4 vCPUs (Intel Xeon).", "BoltzTraP2, band interpolation and search for valleys (7 atoms, 9 bands, 322 irreducible k-points): 8 s on 4 vCPUs (Intel Xeon).", "Together these used 13 vCPU-minutes."]}}